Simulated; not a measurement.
{"step": "SiI3OC(CH3)(CHC(CH3)(O))* → SiI2OC(CH3)(CHC(CH3)(O))* + I*", "face": "CoSi₂(110)", "about": "Part of a network of reactions for the thermal atomic layer deposition of CoSi2 on itself. The slab was cut from the crystal at rev-vdW-DF2's lattice (a = 5.349 Å), and is 7.6 Å thick, with its lowest 60% of atoms held and Co and Si outermost. In rev-vdW-DF2 its surface energy is 16% above that of the lowest face that was tried, (111), at chemical potentials midway between those of the film's equilibria with its two neighbouring solids. In rev-vdW-DF2's tests of this slab with Cl, CO and an adatom, a finer k-mesh than the energies' moved an energy of adsorption by up to 0.03 eV (1.8%), a wider cell (where the site was the same) by 0.02 eV (1.3%), and more held layers by 0.03 eV (1.8%), where the percentages are of those energies' mean size.", "method": "Plane-wave PAW DFT in our DFT code. rev-vdW-DF2 made the structures and vibrations, from starts that learned potentials proposed, and r²SCAN+rVV10, optB88-vdW and RPBE are single points on those structures. optB88-vdW is close kin to rev-vdW-DF2, so their agreement shows little, and RPBE has no dispersion, so it binds large fragments too weakly. A star marks what is adsorbed. Each fragment is alone in its cell on a clean face, where a film that grows is crowded and rough. Energies are electronic, with no zero-point energy unless they say so. The slab is Co40Si80, with its lowest 72 atoms held, in a cell of 1.62 nm² by 27.5 Å, with a dipole correction. Its k-mesh is 2×2 shifted for structures and 2×2 shifted for energies, which are extrapolated from a Gaussian smearing of 0.2 eV. Each energy had a search for lower electronic states. rev-vdW-DF2's also tested for a magnet, and the other methods have spin only where it found one. Wavenumbers are with the slab held still, so by the reduced mass the stretch of a bond to one of its atoms is too low, by up to about half where that atom is much the lighter. Reactants and products are each at their lowest found, and apart, from runs that aren't among those timed here. For a metal complex that any cycle doses, a whole silane, H2, O2, O3 and N2O, that is only among the forms in which it lands from the gas. Free molecules and solids were relaxed in rev-vdW-DF2 too, in cells and meshes of their own, and each method has one cutoff for them and the slab. Atoms count as bonded within 1.22 times the sum of their covalent radii plus 0.1 Å, and hollows of different stacking aren't told apart.", "search": "The learned potential PET-MAD began 18 scans and 40 guesses with the bonds half made, and refined the lowest, which it also tried at 24 other places. Another learned potential climbed from 32 copies of the lowest tops. DFT tried 3 of the lowest paths, and a lower one may exist. Moves between sites and conformers are taken to be faster than the step. One calculator jumped between all these structures, which is the likely cause of any warning on its trajectory's energy.", "known_errors": ["Against 15 barriers of small molecules on Ru, Rh, Ir and NiAl, derived from measurements (three are those of functionals that match molecular beams, one of them RPBE), the mean absolute error was 0.41 eV (46% of the mean size) in rev-vdW-DF2, 0.50 (55%) in r²SCAN+rVV10, 0.35 (39%) in optB88-vdW and 0.16 (18%) in RPBE. On average rev-vdW-DF2 put the 7 from the gas 0.56 eV (77%) too low, the 5 splittings on the surface 0.29 eV (31%) too low and the 3 recombinations 0.28 eV (22%) too high. In rev-vdW-DF2, 29 differences between them of over 0.2 eV (0.87 on average) were 58% off, and 86% had the right sign. So rev-vdW-DF2 missed our pass mark (0.2 eV and 25%, with differences under 50% off and 85% right in sign). RPBE met it. Trends between faces are barely tested. No measured case had a halogen, a precursor or a large ligand, or was on Mo or a silicide.", "A random 162 steps were searched again on PET-MAD alone, about three times as hard and from another seed. In rev-vdW-DF2 its top was over 0.1 eV lower (about 14% of a typical barrier) in 24, and that much higher in 11. Only 10 of the lower ones were converged saddles that lead to the products, and those were at most 0.5 eV lower.", "As a test of the program alone, VASP made r²SCAN+rVV10 single points on the same structures for 1099 steps of smaller fragments without spin. Its barriers differed from our DFT code's by a mean 0.004 eV (0.6% of their mean size), and by at most 0.03."], "outcome": "The top is a saddle that was converged on DFT's forces, with a negative curvature along its mode. DFT relaxations from its two sides gave the structures before and after it. Those could stop at 0.05 eV/Å, so either may be a shelf and no true minimum.", "top_above_the_reactants_eV": {"rev-vdW-DF2": 0.21, "r²SCAN+rVV10": 0.42, "optB88-vdW": 0.2, "RPBE": 0.44, "range": "0.24 eV, 76% of their mean size (0.22 eV without RPBE)"}, "top_above_the_free_molecule_eV": {"rev-vdW-DF2": -1.96, "r²SCAN+rVV10": -2.17, "optB88-vdW": -2.01, "RPBE": 0.6, "range": "2.77 eV, 164% of their mean size (0.21 eV without RPBE)", "signs": "differ, but only by RPBE's"}, "reaction_energy_eV": {"rev-vdW-DF2": -1.48, "r²SCAN+rVV10": -1.6, "optB88-vdW": -1.4, "RPBE": -1.4, "range": "0.20 eV, 14% of their mean size (0.20 eV without RPBE)", "signs": "agree"}, "rates": {"about": "By transition-state theory, at kT/h over the highest in free energy of the top and the two sides, with no tunnelling, diffusion or count of equivalent paths. Where two fragments meet, a constant is per site, and is to be multiplied by both coverages. The adsorbate's atoms vibrate harmonically on a rigid slab, with imaginary modes and those under 50 cm⁻¹ raised to that, which understates the entropy of what is loosely bound.", "°C": [200, 300, 400], "forward": {"rev-vdW-DF2_zero_point_change_to_the_top_eV": -0.03, "rev-vdW-DF2_prefactor_over_the_top_at_300_°C_per_s": "3.7e+12", "log10_rate_constant_per_s": {"rev-vdW-DF2": [10.6, 11.0, 11.3], "r²SCAN+rVV10": [8.4, 9.1, 9.7], "optB88-vdW": [10.8, 11.1, 11.4], "RPBE": [8.2, 9.0, 9.6], "range": [2.6, 2.1, 1.8], "range_without_RPBE": [2.4, 2.0, 1.7]}}, "backward": {"rev-vdW-DF2_zero_point_change_to_the_top_eV": -0.02, "rev-vdW-DF2_prefactor_over_the_top_at_300_°C_per_s": "1.7e+12", "log10_rate_constant_per_s": {"rev-vdW-DF2": [-5.7, -2.5, -0.3], "r²SCAN+rVV10": [-9.2, -5.4, -2.8], "optB88-vdW": [-4.7, -1.7, 0.4], "RPBE": [-7.2, -3.8, -1.4], "range": [4.5, 3.7, 3.2], "range_without_RPBE": [4.5, 3.7, 3.2]}}, "from_the_gas": {"about": "Of an ideal gas that is trapped at every collision, and then either leaves or takes this step, on 15 sites a nm².", "collisions_per_site_and_s_at_10_Pa": [3600.0, 3300.0, 3000.0], "log10_chance_per_collision": {"rev-vdW-DF2": [0.0, 0.0, 0.0], "r²SCAN+rVV10": [0.0, 0.0, 0.0], "optB88-vdW": [0.0, 0.0, 0.0], "RPBE": [-14.5, -13.4, -12.5], "range": [14.5, 13.4, 12.5], "range_without_RPBE": [0.0, 0.0, 0.0]}}}, "in_rev-vdW-DF2": {"apart": {"SiI3OC(CH3)(CHC(CH3)(O))*": "C to 1 Co (×2); O to 1 Si; C to 1 Si; I to 1 Co (×2)", "SiI2OC(CH3)(CHC(CH3)(O))*": "C to 1 Co (×2); O to 1 Si; C to 1 Si; Si to 1 Co and 1 Si; I to 1 Co", "I*": "I to 1 Co and 1 Si"}, "along_the_path": {"before": {"eV_against_the_top_on_the_structures_mesh": -0.19, "parting_Si15–I16_Å": 2.53, "bonded": "C to 1 Co (×2); O to 1 Si; C to 1 Si; I to 1 Co (×2)"}, "top": {"eV_against_the_top_on_the_structures_mesh": 0.0, "parting_Si15–I16_Å": 2.85, "bonded": "C to 1 Co (×2); O to 1 Si (×2); C to 1 Si; I to 1 Co (×2)"}, "after": {"eV_against_the_top_on_the_structures_mesh": -0.23, "parting_Si15–I16_Å": 3.84, "bonded": "C to 1 Co (×2); O to 1 Si (×2); C to 1 Si; I to 1 Co and 1 Si; I to 1 Co"}}, "at_the_top": {"bonds_to_the_slab_Å": {"C5–Co(s)": [2.24], "O6–Si(s)": [1.73], "C7–Co(s)": [2.21], "C9–Si(s)": [1.94], "O14–Si(s)": [2.09], "I16–Co(s)": [2.58], "I17–Co(s)": [2.62]}, "own_bonds_Å": {"C1–C5": 1.5, "C5–O6": 1.4, "C5–C7": 1.4, "C7–C9": 1.51, "C9–C10": 1.52, "C9–O14": 1.48, "O14–Si15": 1.77, "Si15–I16": 2.85, "Si15–I17": 2.6, "Si15–I18": 2.58}, "bader_charge_e": -1.88, "bader_charges_e": {"C1": 0.03, "C5": 0.42, "O6": -1.31, "C7": -0.12, "C9": -0.16, "C10": -0.0, "O14": -1.35, "Si15": 1.29, "I16": -0.23, "I17": -0.25, "I18": -0.36}, "work_function_eV": {"clean": 5.1, "with_it": 4.78}, "d_band_centre_of_the_bonded_atoms_when_clean_eV": -1.16, "largest_move_of_a_slab_atom_Å": 0.34, "wavenumbers_cm-1": "5 30 31 38 50 59 73 95 103 108 130 159 182 188 233 242 251 265 279 299 311 343 358 430 455 525 549 584 679 728 810 857 903 991 996 1024 1064 1120 1132 1299 1348 1350 1409 1411 1421 1430 1478 2907 2921 2966 2978 3003 3026 3039", "structure_Å": "C1 0.00 0.00 2.98; H2 1.06 -0.13 3.25; H3 -0.38 -0.95 2.57; H4 -0.58 0.24 3.89; C5 -0.20 1.13 2.01; O6 -1.49 1.19 1.48; C7 0.66 2.24 2.05; H8 1.54 2.05 2.67; C9 0.51 3.71 1.74; C10 1.42 4.56 2.63; H11 1.20 4.40 3.70; H12 1.31 5.63 2.38; H13 2.47 4.28 2.46; O14 -0.88 4.23 1.79; Si15 -1.62 4.83 3.28; I16 -1.51 7.60 2.66; I17 -4.08 4.37 2.61; I18 -1.13 3.14 5.17; Co(s) 0.99 1.22 0.11; Si(s) -1.30 0.39 -0.04; Si(s) 1.07 3.60 -0.11; Si(s) -1.48 5.08 -0.02; Co(s) -1.47 7.40 0.08; Co(s) -3.66 4.38 0.02"}}, "notes": ["SiI3OC(CH3)(CHC(CH3)(O))* is taken as it lands from the gas, with no full bond from its Si to the slab. A form with one may be much lower, and may be the one in which it lands on another face.", "Whatever has over nine atoms other than H is in a wider cell than the rest. Each energy is taken against its own cell's clean slab.", "In RPBE the reactant lies above the free molecule at this structure, so that method's rates here mean little."], "doubts": ["Some of these results are doubtful; see the notes after them."], "notes_on_the_results": {"doubts": ["On a rigid slab the saddle has no imaginary mode, so its lowest one is left out of the rates."]}, "run_times": ["a search for a fragment's poses with the learned potential PET-MAD (138 atoms): 2,775 s on 16 vCPUs (Intel Xeon).", "a search for a step's saddles with the learned potential PET-MAD (138 atoms): 6,427 s on 16 vCPUs (Intel Xeon).", "rev-vdW-DF2 search for a saddle and its ends in our DFT code, with the learned potential PET-MAD choosing the steps (138 atoms): 2,274 s on 16 vCPUs (AMD EPYC).", "rev-vdW-DF2 relaxation of a slab in our DFT code (120 atoms): 55 s on 16 vCPUs (AMD EPYC).", "rev-vdW-DF2 single point on a slab in our DFT code, with a search for lower electronic states, 3 runs (120 to 138 atoms): 70 to 549 s each on 16 vCPUs (AMD EPYC, Intel Xeon).", "r²SCAN+rVV10 single point on a slab in our DFT code, with a search for lower electronic states, 2 runs (120 to 138 atoms): 239 to 250 s each on 16 vCPUs (AMD EPYC).", "optB88-vdW single point on a slab in our DFT code, with a search for lower electronic states, 2 runs (120 to 138 atoms): 33 to 149 s each on 16 vCPUs (AMD EPYC, Intel Xeon).", "RPBE single point on a slab in our DFT code, with a search for lower electronic states, 2 runs (120 to 138 atoms): 41 to 49 s each on 16 vCPUs (AMD EPYC).", "searches for saddles and their ends with a learned potential, and not DFT (138 atoms): 26 s on one shared H100.", "rev-vdW-DF2 force constants of an adsorbate by finite differences in our DFT code, 3 runs (138 atoms): 978 to 2,447 s each on 16 vCPUs (AMD EPYC, Intel Xeon)."]}